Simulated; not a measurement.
{"formula": "Ti2OsPtSb2", "space_group": "I-42d", "property": "Mössbauer parameters", "of": {"nucleus": "189Os"}, "method": {"name": "r²SCAN", "program": "dft", "known_error": "These runs use's own PAW data, which differ from the ground state's."}, "notes": ["The parameters are for atoms at rest. Velocities are for the γ ray of 36.2 keV. The coupling is eQVzz, for the ground level's tabulated quadrupole moment Q of +860 mb (Stone, IAEA, INDC(NDS)-0833, 2021).", "The isomer shift is against a source of ¹⁸⁹Ir, from the density at the nucleus by a straight line that is fitted to the measured shifts of 5 sites. So few sites, none of them in an alloy, make the known error itself unsure, and three of them are complex ions, which we calculated in salts of our own choice. We haven't compared this nucleus's calculated couplings with measured ones.", "Spin–orbit coupling is left out, which can move the gradients at and beside Os, Pt and Sb. In our tests it moved some heavy elements' by next to nothing, and Bi's in Bi₂Se₃ by over half.", "The remaining notes are on the crystal's structure and ground state.", "With spin–orbit coupling a gap in r²SCAN is usually too narrow, so it needn't be nearer the real one than the gap without."], "caution": "The crystal's structure or ground state is in some doubt; see the notes after the results.", "values": {"sites": {"Os": {"isomer_shift_mm_per_s": -0.2, "quadrupole_coupling_mm_per_s": 0.97, "Vzz_1e21_V_per_m2": 1.36, "asymmetry": 0, "Vzz_axis": "along c"}}}, "structure": {"cell": {"a": 6.172, "c": 12.315}, "sites": [["Ti", "8d", 0.2431, 0.25, 0.125], ["Os", "4a", 0, 0, 0], ["Pt", "4b", 0, 0, 0.5], ["Sb", "8d", 0.755, 0.25, 0.125]], "relaxed_in": "r²SCAN", "starting_structure": "a calculated one from the Open Quantum Materials Database"}, "ground_state": {"method": "r²SCAN", "program": "dft", "energy_above_hull_meV_per_atom": 0, "magnetic_order": "none"}, "notes_on_the_results": {"notes": ["By Löwdin's projections in the DFT code, Os's d orbitals hold 7.34 electrons, and dxy + dx²−y² − (dxz + dyz)/2 − dz² is +0.02, with z along the axis of Vzz. These counts move charge from anions to cations, so they compare only between sites with like neighbours, and to about 0.03 electron. A positive imbalance makes Vzz more positive, but uneven p orbitals, which aren't counted, often outweigh it.", "The remaining notes are on the crystal's structure and ground state.", "Without spin–orbit coupling, a narrow gap in r²SCAN of a compound of Sb, Te, Hg or Tl can be too wide as well as too narrow."]}, "run_times": {"this_property": ["r²SCAN single point with electric field gradients (12 atoms, 200 k-points): 52 s on 4 vCPUs (Intel Xeon).", "r²SCAN single point (12 atoms, 200 k-points): 30 s on 4 vCPUs (Intel Xeon).", "Together these used 5.5 vCPU-minutes."]}}